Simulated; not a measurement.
{"material": "amorphous SiO₂/largely crystalline HfO₂ with an oxide layer of 75% Be and 25% Sc", "family": "dipole layers between amorphous silica and largely crystalline hafnia", "design": {"dopant": "Sc", "codopant": "Be", "share": 75}, "added_cations_1e14_per_cm2": {"Be": 5.44, "Sc": 1.81}, "method": "Learned potentials made this structure. NEP89 quenched the two films, and PET-MAD relaxed them, and then, with every mass set to 25 u, melted the middle of the stack at 5000 K, held it at 3200 K for 4.5 ps, cooled it to 1400 K in 9 ps and then to 100 K, and relaxed it. r²SCAN at 500 eV (PAW, Γ point, dipole correction) then relaxed it for up to 12 steps, towards 0.12 eV/Å. Atoms tagged 0 stayed where the potentials put them, and those tagged 2 moved as one body. The undoped stacks' and crystalline oxides' values were calculated beforehand in the DFT code, with the same PAW files. A threshold shift is the vacuum step of a blank, which is the same stack with a layer of HfO₂, less this stack's.", "check_against_measurements": "This method missed its check: for six elements, differences between mean shifts were 0.32 V off, where 0.25 was allowed and predicting no change gives 0.44. That supports a large change's direction, and not its size. The other quantities are unchecked. No measured shift was compared for Be. Measured with Sc alone, in other stacks: −0.05 V for a whole film of its oxide, with fixed charge taken out (Adachi et al., ECS Transactions 11(4), 157, 2007).", "limits": "There is no silicon channel, gate metal or fixed charge, and the layer was put at the interface by hand. The potentials have no explicit long-range electrostatics. PET-MAD's energies favour large dipoles more than r²SCAN's do, so it probably exaggerates differences between layers. The slab's free faces can set its gap. The melt's height is fixed by an assumed volume for each oxide, which the added thickness mostly repeats.", "note": "This is one small glass. Its step scatters from glass to glass by 0.6 to 1.2 V, depending on the layer, so only the mean of many is a prediction. A state's shares are as the DFT code divides it among the atoms, and another division would give other shares.", "zero_of_the_shifts": "The blank only adds HfO₂ to HfO₂, which should shift nothing, yet its vacuum step lies 0.26 ± 0.05 V from that of the stack with no layer, for an unknown cause. So the zero of these shifts is unsure by about that much, and those from the blank were mostly more negative than the measured ones.", "threshold_shift_of_all_cells_V": {"mean": 0.051, "standard_error": 0.065, "cells": 128, "mean_from_the_stack_with_no_layer": 0.316}, "r2SCAN": {"vacuum_step_hafnia_less_silica_eV": -1.91, "slab_gap_eV": 3.694, "highest_filled_state_shares": {"O": 0.93, "Si": 0.05, "Hf": 0.0, "Sc": 0.0, "Be": 0.02}, "lowest_empty_state_shares": {"O": 0.37, "Si": 0.0, "Hf": 0.58, "Sc": 0.05, "Be": 0.0}, "threshold_shift_V": 0.492, "largest_force_left_eV_per_angstrom": 0.074, "dopants": {"Be": {"effective_coordination_number": 3.47, "oxygen_bond_angstrom": 1.622, "share_of_its_oxygens_on_Si": 0.53, "share_of_its_oxygens_on_Hf": 0.63}, "Sc": {"effective_coordination_number": 5.11, "oxygen_bond_angstrom": 2.144, "share_of_its_oxygens_on_Si": 0.45, "share_of_its_oxygens_on_Hf": 0.64}}, "Si_O_Si_bridges": 41, "oxygens_on_one_Si": 14, "O_O_bonds": 0}, "structure_from_the_learned_potentials": {"cell_angstrom": [10.5, 10.5, 28.0], "elements": "O O O O O O Si O O O O O Si Si O O Si O O Si O O Si Si O O O Si O Si Si O O O O O Si O O O Si O O Si Si Si O Si Si Si Si Si O O Si Si O O O O O Si O O Si O O O O O O O Hf O Hf Hf O Hf Hf Hf O Hf O O O O O O O Hf Hf O Hf Hf O O O O Hf O O O Hf O O O O Hf O O O O O Hf O O O Hf Hf Hf O Hf O O O Hf Hf O O O O O O O O O O Hf Hf O O O Hf O O O O Sc Sc Be Be Be Be O O Be O O O Be O", "tags": "11011101000011110100001111110101011001101010001011111001111110011000000121112121222212212121211121221121211211122111211112222122112212222121112211111111111111111", "positions_angstrom": [[9.174, 4.421, 10.566], [6.034, 1.092, 12.478], [5.738, 10.232, 6.347], [7.657, 4.872, 14.573], [5.427, 4.139, 13.233], [4.208, 2.823, 11.517], [6.43, 6.566, 7.576], [2.321, 7.785, 11.731], [1.25, 0.537, 7.461], [0.655, 1.933, 5.34], [3.642, 8.702, 6.786], [6.142, 5.999, 9.097], [6.06, 5.293, 14.155], [5.05, 6.676, 10.09], [10.065, 1.298, 9.124], [8.107, 2.658, 12.141], [0.728, 7.141, 7.977], [2.22, 1.725, 9.543], [9.621, 7.134, 5.43], [8.644, 1.46, 8.315], [10.139, 5.967, 7.734], [3.02, 0.403, 5.668], [5.138, 4.131, 11.606], [8.885, 6.069, 14.144], [9.749, 9.307, 13.929], [0.692, 0.722, 13.059], [8.664, 0.2, 12.011], [2.842, 7.986, 13.232], [0.461, 9.756, 5.235], [5.824, 7.996, 12.632], [0.999, 1.764, 8.497], [4.436, 5.507, 11.061], [2.16, 6.698, 7.324], [0.888, 7.358, 9.577], [6.484, 4.02, 10.775], [4.944, 6.432, 6.861], [1.363, 0.512, 5.844], [7.82, 2.409, 9.349], [0.591, 4.503, 12.519], [7.773, 0.113, 8.089], [3.167, 0.382, 9.582], [8.379, 9.39, 5.918], [2.561, 6.735, 14.241], [7.14, 9.61, 6.975], [4.124, 10.233, 6.725], [3.674, 7.267, 7.496], [6.852, 9.048, 13.274], [10.28, 2.947, 6.325], [1.404, 8.498, 10.588], [10.079, 10.11, 12.557], [4.454, 1.329, 12.136], [7.98, 3.396, 10.653], [1.696, 1.08, 15.277], [0.056, 8.493, 7.381], [9.87, 8.713, 5.928], [7.637, 1.243, 12.743], [8.436, 7.301, 15.11], [2.224, 9.575, 9.711], [9.036, 6.164, 12.587], [0.195, 9.22, 11.37], [10.297, 2.92, 14.515], [9.252, 5.818, 6.378], [8.962, 2.128, 6.863], [5.72, 7.83, 11.028], [0.686, 4.287, 14.08], [9.746, 4.379, 5.734], [3.961, 7.389, 9.092], [6.796, 8.162, 7.639], [7.65, 5.815, 6.783], [4.055, 0.388, 8.219], [0.745, 3.134, 7.641], [4.091, 0.346, 10.899], [5.177, 6.733, 21.235], [2.208, 4.16, 14.734], [7.986, 9.259, 14.811], [1.542, 7.779, 15.826], [5.176, 2.849, 22.708], [6.988, 8.442, 18.459], [3.426, 4.145, 22.338], [5.6, 0.612, 17.114], [1.677, 2.849, 22.71], [6.928, 9.396, 22.336], [10.427, 0.366, 20.95], [6.926, 2.895, 20.754], [1.626, 9.556, 18.953], [5.179, 8.101, 22.706], [5.176, 0.041, 22.76], [0.31, 9.162, 16.73], [3.424, 2.894, 20.753], [1.527, 0.322, 17.335], [3.426, 9.395, 22.336], [5.165, 9.473, 18.498], [6.924, 4.145, 22.338], [10.417, 3.031, 18.596], [6.902, 6.765, 17.354], [2.871, 8.929, 16.76], [3.426, 0.367, 20.946], [1.609, 4.255, 18.401], [8.674, 6.731, 21.236], [10.43, 8.146, 20.75], [3.402, 1.262, 17.264], [5.349, 1.712, 18.927], [10.427, 9.393, 22.337], [1.644, 1.776, 19.033], [3.428, 5.618, 20.949], [2.042, 9.123, 14.098], [6.87, 9.509, 16.558], [1.676, 6.731, 21.234], [10.219, 1.275, 17.381], [9.554, 3.834, 16.871], [2.63, 6.204, 16.687], [8.677, 8.1, 22.707], [8.676, 0.042, 22.765], [5.206, 5.435, 17.406], [8.693, 4.405, 19.094], [6.274, 6.579, 13.245], [10.427, 2.893, 20.756], [10.428, 8.307, 18.613], [8.67, 5.632, 17.526], [3.425, 2.956, 18.57], [7.452, 1.605, 17.177], [5.178, 1.482, 21.235], [3.428, 8.144, 20.751], [1.676, 5.291, 22.761], [5.176, 5.291, 22.763], [7.008, 3.076, 18.706], [1.676, 1.481, 21.238], [8.678, 2.85, 22.711], [0.093, 6.628, 17.299], [8.716, 7.111, 19.065], [8.673, 5.291, 22.764], [6.925, 5.617, 20.948], [1.776, 6.966, 19.072], [6.93, 8.146, 20.75], [1.676, 8.099, 22.705], [6.929, 0.369, 20.948], [1.677, 0.04, 22.763], [3.4, 8.368, 18.668], [10.425, 4.145, 22.34], [6.965, 4.295, 17.048], [4.834, 6.898, 18.882], [8.705, 9.636, 18.482], [8.678, 1.482, 21.239], [10.424, 5.617, 20.95], [5.19, 4.209, 18.986], [10.312, 5.535, 14.808], [3.438, 1.097, 13.397], [8.371, 2.854, 15.581], [3.475, 2.323, 15.33], [8.812, 0.726, 18.038], [3.062, 5.494, 15.217], [9.84, 5.062, 11.781], [2.123, 0.239, 13.859], [4.38, 8.413, 13.207], [7.98, 1.086, 14.366], [0.533, 1.598, 14.339], [3.933, 3.788, 16.833], [8.683, 1.793, 19.218], [4.944, 5.586, 15.306], [1.6, 5.791, 17.92], [5.247, 1.543, 15.468]]}, "structure_after_r2SCAN": {"cell_angstrom": [10.5, 10.5, 28.0], "elements": "O O O O O O Si O O O O O Si Si O O Si O O Si O O Si Si O O O Si O Si Si O O O O O Si O O O Si O O Si Si Si O Si Si Si Si Si O O Si Si O O O O O Si O O Si O O O O O O O Hf O Hf Hf O Hf Hf Hf O Hf O O O O O O O Hf Hf O Hf Hf O O O O Hf O O O Hf O O O O Hf O O O O O Hf O O O Hf Hf Hf O Hf O O O Hf Hf O O O O O O O O O O Hf Hf O O O Hf O O O O Sc Sc Be Be Be Be O O Be O O O Be O", "tags": "11011101000011110100001111110101011001101010001011111001111110011000000121112121222212212121211121221121211211122111211112222122112212222121112211111111111111111", "positions_angstrom": [[9.184, 4.435, 10.465], [6.052, 1.084, 12.379], [5.738, 10.232, 6.347], [7.647, 4.908, 14.437], [5.369, 4.156, 13.19], [4.258, 2.823, 11.386], [6.43, 6.566, 7.576], [2.439, 7.866, 11.621], [1.25, 0.537, 7.461], [0.655, 1.933, 5.34], [3.642, 8.702, 6.786], [6.142, 5.999, 9.097], [6.042, 5.342, 14.049], [5.056, 6.696, 10.073], [10.062, 1.306, 9.127], [8.136, 2.663, 12.083], [0.728, 7.141, 7.977], [2.216, 1.725, 9.546], [9.621, 7.134, 5.43], [8.644, 1.46, 8.315], [10.139, 5.967, 7.734], [3.02, 0.403, 5.668], [5.144, 4.152, 11.55], [8.86, 6.117, 14.0], [9.792, 9.322, 13.839], [0.676, 0.777, 12.894], [8.666, 0.181, 11.901], [2.889, 8.072, 13.136], [0.461, 9.756, 5.235], [5.861, 8.026, 12.562], [0.999, 1.764, 8.497], [4.436, 5.534, 11.043], [2.16, 6.698, 7.324], [0.898, 7.322, 9.573], [6.524, 4.081, 10.782], [4.944, 6.432, 6.861], [1.363, 0.512, 5.844], [7.795, 2.41, 9.33], [0.615, 4.606, 12.355], [7.773, 0.113, 8.089], [3.149, 0.375, 9.554], [8.379, 9.39, 5.918], [2.504, 6.836, 14.118], [7.14, 9.61, 6.975], [4.124, 10.233, 6.725], [3.674, 7.267, 7.496], [6.906, 9.06, 13.204], [10.28, 2.947, 6.325], [1.429, 8.499, 10.52], [10.091, 10.116, 12.45], [4.478, 1.346, 12.042], [7.994, 3.419, 10.604], [1.661, 1.202, 15.09], [0.056, 8.493, 7.381], [9.87, 8.713, 5.928], [7.654, 1.234, 12.634], [8.418, 7.32, 15.023], [2.191, 9.582, 9.612], [9.022, 6.229, 12.446], [0.209, 9.181, 11.311], [10.285, 3.01, 14.332], [9.252, 5.818, 6.378], [8.962, 2.128, 6.863], [5.712, 7.891, 10.966], [0.671, 4.384, 13.914], [9.746, 4.379, 5.734], [3.961, 7.389, 9.092], [6.796, 8.162, 7.639], [7.65, 5.815, 6.783], [4.055, 0.388, 8.219], [0.745, 3.134, 7.641], [4.065, 0.306, 10.876], [5.109, 6.964, 21.035], [2.179, 4.274, 14.592], [8.023, 9.326, 14.733], [1.485, 7.949, 15.651], [5.109, 3.08, 22.509], [6.915, 8.643, 18.282], [3.359, 4.376, 22.139], [5.55, 0.799, 16.934], [1.609, 3.08, 22.511], [6.86, 9.627, 22.136], [10.359, 0.597, 20.75], [6.859, 3.126, 20.554], [1.559, 9.77, 18.759], [5.112, 8.332, 22.506], [5.109, 0.272, 22.561], [0.24, 9.343, 16.541], [3.357, 3.125, 20.554], [1.451, 0.526, 17.141], [3.359, 9.626, 22.136], [5.093, 9.686, 18.325], [6.857, 4.376, 22.139], [10.34, 3.247, 18.393], [6.82, 6.972, 17.19], [2.8, 9.104, 16.581], [3.359, 0.598, 20.747], [1.525, 4.465, 18.217], [8.607, 6.962, 21.037], [10.363, 8.377, 20.55], [3.349, 1.439, 17.074], [5.288, 1.92, 18.728], [10.36, 9.624, 22.138], [1.566, 1.983, 18.824], [3.36, 5.849, 20.75], [2.079, 9.243, 13.938], [6.807, 9.673, 16.389], [1.609, 6.962, 21.034], [10.135, 1.477, 17.154], [9.46, 4.017, 16.672], [2.594, 6.378, 16.542], [8.61, 8.331, 22.508], [8.609, 0.273, 22.566], [5.128, 5.639, 17.248], [8.63, 4.62, 18.884], [6.324, 6.58, 13.091], [10.36, 3.124, 20.557], [10.369, 8.502, 18.418], [8.59, 5.848, 17.304], [3.353, 3.15, 18.369], [7.403, 1.786, 17.002], [5.11, 1.713, 21.036], [3.36, 8.375, 20.552], [1.609, 5.522, 22.562], [5.109, 5.522, 22.563], [6.94, 3.288, 18.511], [1.609, 1.712, 21.038], [8.61, 3.081, 22.511], [0.045, 6.806, 17.111], [8.653, 7.322, 18.859], [8.606, 5.522, 22.565], [6.858, 5.848, 20.749], [1.7, 7.184, 18.884], [6.863, 8.377, 20.551], [1.609, 8.33, 22.505], [6.862, 0.6, 20.748], [1.61, 0.272, 22.564], [3.338, 8.589, 18.483], [10.358, 4.376, 22.14], [6.864, 4.509, 16.889], [4.776, 7.122, 18.72], [8.641, 9.847, 18.287], [8.611, 1.714, 21.04], [10.357, 5.848, 20.751], [5.102, 4.414, 18.818], [10.294, 5.607, 14.652], [3.448, 1.179, 13.296], [8.386, 2.926, 15.413], [3.448, 2.478, 15.144], [8.742, 0.928, 17.845], [2.989, 5.618, 15.105], [9.847, 5.143, 11.635], [2.124, 0.343, 13.715], [4.446, 8.424, 13.219], [8.01, 1.074, 14.256], [0.509, 1.69, 14.138], [3.858, 3.978, 16.648], [8.629, 2.002, 19.022], [4.924, 5.753, 15.152], [1.527, 5.997, 17.742], [5.242, 1.766, 15.308]]}, "run_times": ["melt and quench of 2 cells with the learned potential PET-MAD, 64 runs (161 atoms): 1,920 to 4,810 s each on 4 vCPUs (AMD EPYC, Intel Xeon).", "r²SCAN relaxation, 128 runs (161 atoms): 111 to 1,269 s each on 16 vCPUs (AMD EPYC, Intel Xeon).", "HSE06 single point, 4 runs (161 atoms): 605 to 812 s each on 16 vCPUs (AMD EPYC, Intel Xeon)."]}